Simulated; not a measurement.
{"subject": "Segregation of O to the coincidence interface of Mo(110) with Si-terminated 3C-SiC(111)", "series": ["Guests at the coincidence interface of Mo(110) with Si-terminated 3C-SiC(111), in which the guest changes", "O at the interfaces of Mo (bcc), in which the other material or the faces that meet changes"], "method": "Plane-wave PAW r²SCAN, at a cutoff of 540 eV, with no spin–orbit coupling, zero-point energy or entropy. The periodic cell has 150 sites and one guest for every 0.84 nm² of the interface, 8.2 Å from its images. Its size is fixed, and its second interface, whose atoms are held, is 13.0 Å away across the Mo. The learned potential PET-MAD proposed forms at the interface from 70 starts. r²SCAN relaxed 7 of those forms, mostly the likeliest to be lowest. The perfect crystal, in a cell of 128 sites, was searched likewise. The starts had the guest both on sites and in holes, and an atom that it replaces goes to the perfect crystal. A guest beside a vacancy wasn't tried, and a large one may lie lower there. Nor was it tried on the sites of the SiC or inside that, where it may lie lower. Relaxations ran to 0.015 eV/Å, looser than the program's default, on 5 k-points with a Gaussian smearing of 0.25 eV. Each energy is a single point on 30 k-points, at a smearing of 0.15 eV, with a search for lower electronic states, extrapolated to no smearing. In those the program solves a few k-points and interpolates to the rest, which isn't its default, and the search's trials take a coarser mesh. The other cells' meshes are about as dense. The other methods are such single points on r²SCAN's lowest structures, scaled to their own volume of Mo: PBEsol (510 eV, lengths × 0.9932) and RPBE (510 eV, lengths × 1.008). Neighbours are an element's atoms up to 1.25 times as far as its nearest. A segregation energy is a form's energy less that of the guest's lowest form in the perfect crystal, so a negative one means that the interface binds it. Whether the guest would dissolve or precipitate isn't tested.", "known_errors": "In our tests on 6 cases at interfaces, twice the area moved the lowest segregation energy by 0.04 eV on average (8% of the mean size, and at most 0.11 eV), and the change in the work of separation by 0.07 eV on average (8% of the mean size, and at most 0.18 eV). Harder searches on other potentials found a form over 0.05 eV lower, in the bulk or at the interface, in none of 20 random cases, and on the faces in 4 of 20. None of those tests had a compound wire or SiO2. ", "lab_check": "Too few measurements could be compared to pass or fail our segregation energies at interfaces. Against the only one, a loosely measured enthalpy at Al's interface with Al₂O₃, r²SCAN bound the guest too weakly, by 57% of the measured size.", "clean_interface": {"method": "r²SCAN", "surface_cells_of_wire_and_partner": [6, 5], "angle_between_their_shortest_lattice_vectors_deg": 19.5, "wire_strain_percent": 0, "partner_principal_strains_percent": [2.3, 0.2], "wire_thickness_A": 13.0, "partner_thickness_A": 10.2, "wire_atoms_in_a_full_layer": 12, "wire_atoms_added_at_the_interface": -2, "wires_outer_layers": [{"atoms": 10, "spacing_from_the_partners_first_layer_A": 1.9}], "pairs_across_the_interface": {"Mo-C": {"shortest_A": 2.52, "within_2.76_A": {"pairs_per_nm2": 11.9, "mean_A": 2.53}}, "Mo-Si": {"shortest_A": 2.52, "within_3.18_A": {"pairs_per_nm2": 35.6, "mean_A": 2.62}}}, "work_of_separation_J_m2": 4.15, "parted_face": "The faces keep the interface's own arrangement or number of atoms, so they aren't both perfect.", "work_of_adhesion_against_a_perfect_face_J_m2": 3.71, "work_of_parting_one_layer_within_the_wire_J_m2": 5.89, "found_by": "learned potentials' searches over translations and the number of the wire's atoms, with the lowest forms relaxed in r²SCAN. The orientation and termination were chosen, and the interface was kept sharp."}, "in_the_perfect_crystal": [{"form": "interstitial", "r²SCAN": {"nearest_site_of_the_clean_cell_A": 1.61, "guest_to_neighbours_A": {"Mo": [1.93, 1.93, 2.07, 2.07]}, "guest_Voronoi_volume_A3": 9.9, "largest_move_of_the_host_A": 0.32, "guest_Bader_charge_e": -1.27}}, {"form": "in place of Mo", "r²SCAN": {"site_without_the_guest": {"neighbours": "14 Mo at a mean 2.91 Å", "Voronoi_volume_A3": 15.6}, "guest_off_that_site_A": 1.3, "guest_to_neighbours_A": {"Mo": [2.03, 2.18, 2.18, 2.19, 2.19]}, "guest_Voronoi_volume_A3": 13.4, "largest_move_of_the_host_A": 0.18, "guest_Bader_charge_e": -1.2, "above_the_lowest_eV": 0.32}}], "at_the_interface": [{"form": "interstitial, 0.5 Å from the plane", "such_places_per_nm2": 2.37, "r²SCAN": {"nearest_site_of_the_clean_cell_A": 1.42, "guest_to_neighbours_A": {"Si": [1.65], "Mo": [2.12, 2.18, 2.19]}, "guest_Voronoi_volume_A3": 12.3, "largest_move_of_the_host_A": 0.37, "guest_Bader_charge_e": -1.5, "segregation_energy_eV": -2.41}}, {"form": "interstitial, 0.5 Å from the plane", "such_places_per_nm2": 2.37, "r²SCAN": {"nearest_site_of_the_clean_cell_A": 1.42, "guest_to_neighbours_A": {"Si": [1.65], "Mo": [2.12, 2.18, 2.19]}, "guest_Voronoi_volume_A3": 12.4, "largest_move_of_the_host_A": 0.46, "guest_Bader_charge_e": -1.51, "segregation_energy_eV": -2.39}}, {"form": "interstitial, 0.5 Å from the plane", "such_places_per_nm2": 2.37, "r²SCAN": {"nearest_site_of_the_clean_cell_A": 1.4, "guest_to_neighbours_A": {"Si": [1.66], "Mo": [2.09, 2.12, 2.17]}, "guest_Voronoi_volume_A3": 12.0, "largest_move_of_the_host_A": 0.27, "guest_Bader_charge_e": -1.51, "segregation_energy_eV": -2.39}}, {"form": "interstitial, 1.6 Å from the plane", "such_places_per_nm2": 2.37, "r²SCAN": {"nearest_site_of_the_clean_cell_A": 1.86, "guest_to_neighbours_A": {"Mo": [2.11, 2.13, 2.14, 2.19, 2.22]}, "guest_Voronoi_volume_A3": 12.0, "largest_move_of_the_host_A": 0.26, "guest_Bader_charge_e": -1.23, "segregation_energy_eV": -2.05}}, {"form": "interstitial, 1.5 Å from the plane", "such_places_per_nm2": 2.37, "r²SCAN": {"nearest_site_of_the_clean_cell_A": 1.7, "guest_to_neighbours_A": {"Mo": [2.11, 2.12, 2.16, 2.18, 2.19]}, "guest_Voronoi_volume_A3": 12.0, "largest_move_of_the_host_A": 0.46, "guest_Bader_charge_e": -1.23, "segregation_energy_eV": -1.87}}, {"form": "in place of Mo, 1.9 Å from the plane", "such_places_per_nm2": 2.37, "r²SCAN": {"site_without_the_guest": {"neighbours": "5 Mo at a mean 2.85 Å, 3 Si at a mean 2.63 Å and 1 C at a mean 2.53 Å", "Voronoi_volume_A3": 16.7}, "guest_off_that_site_A": 1.23, "guest_to_neighbours_A": {"Mo": [2.04, 2.07, 2.07, 2.1]}, "guest_Voronoi_volume_A3": 14.3, "largest_move_of_the_host_A": 0.21, "guest_Bader_charge_e": -1.17, "segregation_energy_eV": -1.83}}], "lowest_form": {"segregation_energy_eV": {"r²SCAN": -2.41, "PBEsol": -2.09, "RPBE": -2.17}, "agreement": "The methods agree on the sign. In r²SCAN, PBEsol and RPBE the interface binds the guest. They span 0.32 eV, or 13% of the largest."}, "cohesion": {"method": "The cell is parted between its two materials by 13 Å of vacuum, with a dipole correction, and relaxed. The change in the work of separation is the guest's energy on the faces less that in its lowest form at the interface (Rice and Wang's measure), so a positive one strengthens it and a negative one embrittles it. This is ideal brittle parting, with no plasticity, and it matters only as far as the guest gathers there. r²SCAN relaxed 11 of the potential's forms on the faces. The two materials stay joined at the cell's second interface.", "lab_check": "This sort missed its lab check, of the sign of a guest's effect on adhesion. With the guest in the lowest form that counted on either face, r²SCAN (in some cases r²SCAN+rVV10) had the right sign in 12 of 13 cases where it lowers a measured adhesion, and in 6 of 11 where it raises one (3 of 11 before we found values on oxides' faces unsound, and stopped counting them). With the guest kept on the wire's face those were 9 of 13 and 9 of 11. Most of the measurements are loose, and a bare face can be far more reactive than a real one.", "doubts": ["Some of these results are doubtful; see the notes after them."], "with_the_guest_on_the_face_of_the_wire": {"form": "added, 1.2 Å beyond the outermost plane of the face of Mo", "r²SCAN": {"guest_to_neighbours_A": {"Mo": [2.02, 2.03, 2.08]}, "largest_move_of_the_host_A": 0.19, "guest_Bader_charge_e": -1.15, "change_in_work_function_eV": 0.05, "segregation_energy_eV": -4.29}, "change_in_work_of_separation_eV_per_guest": {"r²SCAN": -1.87, "PBEsol": -2.16, "RPBE": -2.08}, "at_this_coverage": {"r²SCAN": {"J_m2": -0.36, "percent_of_the_clean_work": -8.6}}, "agreement": "The methods agree on the sign. In r²SCAN, PBEsol and RPBE it lowers the work of separation of the interface. They span 0.29 eV, or 13% of the largest."}, "with_the_guest_on_the_face_of_the_other_material": {"form": "added, 1.2 Å beyond the outermost plane of the face of SiC", "r²SCAN": {"guest_to_neighbours_A": {"Si": [1.76, 1.76], "C": [2.4, 2.8, 2.81]}, "largest_move_of_the_host_A": 0.27, "guest_Bader_charge_e": -1.6, "change_in_work_function_eV": 0.0, "segregation_energy_eV": -3.64}, "change_in_work_of_separation_eV_per_guest": {"r²SCAN": -1.23, "PBEsol": -1.81, "RPBE": -1.68}, "at_this_coverage": {"r²SCAN": {"J_m2": -0.23, "percent_of_the_clean_work": -5.6}}, "agreement": "The methods agree on the sign. In r²SCAN, PBEsol and RPBE it lowers the work of this parting, which isn't the easiest. They span 0.58 eV, or 32% of the largest."}, "notes_on_the_results": {"doubts": ["In r²SCAN, PBEsol and RPBE, on the faces, the cell without the guest is magnetic, and the guest can change its moments."]}}, "structure": {"about": "The lowest form at the interface, relaxed in r²SCAN, in Å, from the guest outwards. The interface is normal to z.", "cell": [[-2.729, 7.718, 0.0], [-10.914, 0.0, 0.0], [0.109, -0.55, 23.147]], "atoms": "O 0.00 0.00 0.00; Si 0.03 -0.01 1.65; Mo 0.97 -1.78 -0.59; Mo 1.05 1.80 -0.64; Mo -2.10 -0.07 -0.62; C -1.78 -0.03 2.09; C 0.96 1.52 2.12; C 0.95 -1.57 2.09; Mo -0.50 -1.63 -2.75; Mo -1.37 0.99 -2.76; Mo 1.38 0.90 -2.83; Si 0.07 3.05 1.45; Si -2.69 1.52 1.44; Si -2.69 -1.58 1.42; Si 0.05 -3.12 1.44; Mo -1.60 3.01 -0.44; Si 2.75 1.51 1.44; Si 2.75 -1.57 1.43; Mo -1.71 -3.11 -0.50; Mo 3.60 -0.11 -0.48; Mo 2.28 -1.62 -2.75; C -1.76 3.06 2.07; C -1.77 -3.11 2.06; C 3.68 -0.03 2.06; Si -1.79 -0.02 3.99; Si 0.96 -1.57 3.99; Si 0.97 1.54 4.00; Mo 0.31 3.52 -2.71; Mo -3.19 -1.65 -2.72; Mo -4.54 -1.58 -0.49; Mo -4.59 1.60 -0.49; C -0.85 1.53 4.57; Mo 3.87 2.99 -0.42; C -0.86 -1.56 4.58; Mo 3.82 -3.06 -0.51; C 1.88 -0.02 4.57; Mo 4.10 0.99 -2.68; Mo -4.10 0.86 -2.75; Mo 0.42 -0.37 -4.99; Mo -2.42 3.57 -2.70; C -4.49 1.51 2.08; C -4.50 -1.56 2.05; C 3.69 3.06 2.07; C 3.69 -3.11 2.06; Si -1.77 3.07 3.96; Si -1.77 -3.10 3.96; Mo 3.02 3.55 -2.68; Si 3.68 -0.01 3.95; Mo -0.50 2.22 -4.97; Mo -2.29 -0.37 -4.98; Si -5.43 -0.02 1.42; C -3.60 -0.02 4.57; C 1.88 3.09 4.57; C 1.87 -3.11 4.57; Mo 4.96 -1.62 -2.71; Mo 2.23 2.23 -4.97; Mo 1.32 -2.91 -4.98; Mo 3.18 -0.36 -4.98; Mo -1.42 -2.93 -4.95; Si -4.50 1.53 3.96; Si -4.51 -1.56 3.95; Si 3.69 3.07 3.96; Si 3.68 -3.10 3.95; Mo -3.23 2.23 -4.98; Si -5.40 3.06 1.48; Si 5.51 -3.12 1.45; C -3.58 3.08 4.55; C -3.59 -3.10 4.56; C 4.60 1.53 4.56; C 4.60 -1.55 4.56; Si -0.86 1.54 6.47; Si -0.86 -1.54 6.48; Si 1.88 -0.01 6.46; Mo -5.13 3.48 -2.68; Mo 4.05 -2.92 -4.96; C 0.07 -0.01 7.08; Mo -5.04 -0.37 -4.96; Mo -4.13 -2.93 -4.96; Mo 1.35 0.92 -7.18; Mo -1.39 0.94 -7.17; Si -3.59 -0.01 6.46; Mo -0.48 -1.65 -7.19; Si 1.88 3.09 6.46; Si 1.87 -3.09 6.47; C -2.68 1.54 7.03; C 0.07 3.09 7.06; Mo 2.25 -1.65 -7.18; C 2.78 1.54 7.03; C 0.05 -3.08 7.09; C -2.68 -1.56 7.08; C 2.78 -1.56 7.08; Si -3.58 3.09 6.45; Mo 0.42 3.50 -7.18; Si -3.59 -3.09 6.47; Mo -3.21 -1.65 -7.18; Mo -5.95 2.22 -4.95; Si 4.60 1.54 6.46; Si 4.60 -1.54 6.47; Mo 4.07 0.94 -7.16; Mo -2.31 3.49 -7.16; Mo -4.11 0.92 -7.17; Mo 3.16 3.50 -7.16; C -5.39 0.00 7.08; Mo 4.98 -1.65 -7.19; Si 0.05 0.03 8.99; C -5.39 3.09 7.05; Mo 0.42 -0.36 -9.39; Mo -5.04 3.49 -7.18; Si -2.67 1.56 8.92; Si 0.03 3.09 8.94; Si 2.79 1.56 8.92; C 5.50 -3.07 7.09; Si -2.66 -1.52 8.99; Si 0.07 -3.10 9.00; Si 2.79 -1.52 8.99; Mo -0.46 2.21 -9.38; C -1.76 0.03 9.48; Mo -2.31 -0.38 -9.43; C 0.99 1.57 9.57; C 0.99 -1.52 9.68; Mo 2.24 2.19 -9.39; Mo -1.37 -2.95 -9.38; Mo 3.15 -0.38 -9.43; Mo 1.37 -2.93 -9.42; C -1.76 3.08 9.46; Mo -3.22 2.19 -9.39; C 3.70 0.03 9.48; C -1.78 -3.08 9.70; Si -5.41 0.03 8.99; C 3.70 3.08 9.46; Mo 4.09 -2.95 -9.38; Mo -5.03 -0.36 -9.39; Mo -4.09 -2.93 -9.42; C -4.46 1.57 9.57; C -4.47 -1.52 9.68; C 3.68 -3.08 9.70; Si -5.43 3.09 8.94; Si 5.52 -3.10 9.00; Mo -5.91 2.21 -9.37; Mo 1.37 0.36 11.49; Mo -1.45 0.90 -11.54; Mo -0.33 -2.22 11.55; Mo 2.25 -1.68 -11.55; Mo 0.66 2.94 11.53; Mo -3.20 -1.68 -11.55; Mo -4.09 0.36 11.49; Mo 4.01 0.90 -11.54; Mo -2.22 3.49 -11.55; Mo 3.24 3.49 -11.55; Mo 5.12 -2.22 11.55; Mo -4.80 2.94 11.53"}, "run_times": ["relaxations with the learned potential PET-MAD, which propose the guest's sites, 3 runs (128 to 150 atoms): 157 to 398 s each on 16 vCPUs (AMD EPYC).", "r²SCAN relaxation, 15 runs (128 to 151 atoms): 162 to 681 s each on 8 vCPUs (AMD EPYC, Intel Xeon).", "r²SCAN single point, with a search for lower electronic states, in the DFT code, 13 runs (128 to 151 atoms): 34 to 117 s each on one H200.", "PBEsol stresses of the perfect crystal, for its lattice, in the DFT code (1 atoms): 5 s on 16 vCPUs (AMD EPYC).", "PBEsol single point, with a search for lower electronic states, in the DFT code, 8 runs (128 to 151 atoms): 25 to 81 s each on one H200.", "RPBE stresses of the perfect crystal, for its lattice, in the DFT code (1 atoms): 4 s on 16 vCPUs (AMD EPYC).", "RPBE single point, with a search for lower electronic states, in the DFT code, 8 runs (128 to 151 atoms): 19 to 90 s each on one H200.", "r²SCAN single point, with a search for lower electronic states, in the DFT code, 7 runs (150 to 151 atoms): 600 to 782 s each on 16 vCPUs (AMD EPYC, Intel Xeon).", "r²SCAN relaxation, 18 runs (150 to 151 atoms): 19 to 52 s each on one H200."]}